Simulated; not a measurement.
{"formula": "LaRh5P2", "space_group": "Immm", "property": "orbital make-up of the electronic states", "method": {"name": "r²SCAN, with Löwdin's projections of the states", "program": "our DFT code", "known_error": "In our tests on 61 crystals, our DFT code and VASP agreed within 0.05 eV on a centre and 1 point on a share nine times in ten, but another choice of orbitals often changes a share by 10 to 60% of itself, and typically moves a centre by 0.1 eV, or by 0.3 for an early metal's d and 0.7 for a metal's p."}, "notes": ["Our DFT code projects the states on free atoms' orbitals, made orthogonal by Löwdin's method, and our own script averages over energy, so counts and shares are approximate.", "A shell's centre is the mean energy of the middle 80% of its filled states, over all its element's atoms, and its marks are the means around their 10% and 90% points. Its count includes its share of the bonds, so a formally empty shell has one too.", "Energies are from the Fermi level, and states are counted down to −12 eV, or −17 for La 5d and P 3p. A shell may have gaps between its marks, so its centre is a mean and needn't be a level. Weight in a distant band can pull a mark far out, and the centre too.", "Densities of states are of both spins, and are converged to about 5%, except beside narrow peaks and in dips. Those at the Fermi level are averaged over about 0.1 eV, so beside a steep edge they take in its tail.", "The rest of the states lies in shells that aren't named, such as most elements' outer s, or in no orbital, as between the atoms. Most metals' empty p shells aren't projected on, so their neighbours' counts and shares take in part of that weight.", "The d shell of La is wide enough to take in part of the neighbours' states, so its weight in the filled states and at the Fermi level can be too high.", "The f shell of La is empty in the free atom, so its count is mixed in from other states, and its weight in the filled states and at the Fermi level depends much on the projection."], "structure": {"cell": {"a": 3.934, "b": 6.731, "c": 9.495}, "sites": [["La", "2a", 0, 0, 0], ["Rh", "2d", 0.5, 0, 0.5], ["Rh", "8l", 0, 0.1999, 0.3482], ["P", "4j", 0.5, 0, 0.2618]], "relaxed_in": "r²SCAN", "starting_structure": "a calculated one from the Alexandria database"}, "values": {"filled_shells": {"La 5d": {"electrons_per_atom": 2.1, "centre_eV": -2.89, "lower_mark_eV": -7.6, "upper_mark_eV": -0.6}, "La 4f": {"electrons_per_atom": 0.2, "centre_eV": -1.81, "lower_mark_eV": -4.8, "upper_mark_eV": -0.4}, "Rh 4d": {"electrons_per_atom": 8.2, "centre_eV": -2.75, "lower_mark_eV": -5.4, "upper_mark_eV": -0.9}, "P 3p": {"electrons_per_atom": 3.3, "centre_eV": -5.33, "lower_mark_eV": -6.7, "upper_mark_eV": -1.8}}, "states_at_the_fermi_level_per_eV_per_atom": 0.56, "mean_states_per_eV_per_atom_in_ranges_from_the_fermi_level": {"−1.5 to 0 eV": 0.97, "−0.3 to 0 eV": 0.53, "0 to 0.3 eV": 0.49, "0 to 1.5 eV": 0.5}, "shares_at_the_fermi_level_percent": {"Rh 4d": 66, "La 5d": 13, "P 3p": 10, "La 4f": 1, "the rest": 10}, "states_at_the_fermi_level_per_eV_per_atom_of_its_element": {"La 5d": 0.57, "La 4f": 0.047, "Rh 4d": 0.6, "P 3p": 0.22}}, "ground_state": {"method": "r²SCAN", "program": "our DFT code", "energy_above_hull_meV_per_atom": 1, "magnetic_order": "none"}, "notes_on_the_results": {"notes": ["Within 1.5 eV of the Fermi level the density of states, per eV and atom and averaged over about 0.1 eV, is highest (1.39) at −1.40 eV. Within 1.5 eV of the Fermi level it is lowest (0.38) at +0.75 eV."]}, "run_times": {"this_property": ["Our DFT code, r²SCAN single point with density of states (8 atoms, 11×11×11 k-mesh, 19×19×19 k-mesh for the density of states): 82 s on 16 vCPUs (AMD EPYC)."]}}